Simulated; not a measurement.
{"subject": "AlAs with Ge on 3.12% of the As sites (6.8×10²⁰ cm⁻³)", "series": ["Dopants on 3.12% of the As sites of AlAs (6.8×10²⁰ cm⁻³)", "Ge on As in AlAs"], "host": {"name": "AlAs", "space_group": "F-43m", "conventional_vectors_ang": {"a": [5.679, 0.0, 0.0], "b": [0.0, 0.0, 5.679], "c": [0.0, -5.679, 0.0]}, "about": "Its lattice was relaxed beforehand in our DFT code, with r²SCAN.", "conduction_edge_at": "X", "valence_edge_at": "Γ"}, "cell": {"about": "One neutral dopant in a periodic cell with the undoped lattice, so the dopants form an ordered array, all of them substitutional, with no pairs, clusters or compensating defects. It doesn't show whether so much can be dissolved, or how much of it would be active in a real sample. In particular, one neutral dopant can't form a negative DX centre by taking another's electron.", "formula": "Al32As31Ge", "nearest_dopants_apart_ang": 11.4, "vectors_ang": [[11.357, 0.0, 0.0], [0.0, 11.357, 0.0], [0.0, 0.0, 11.357]]}, "structure": {"method": "r²SCAN in VASP 6.6.1 (our patched build), on a k-mesh of 3×3×3, through Γ, with our own optimiser. PBEsol first relaxed 6 starts with no symmetry in a cell of 64 atoms: the dopant on its site, with its neighbours moved out or in, with a bond broken in either of two ways, and shaken. r²SCAN then relaxed the lowest few there, each with the symmetry that it nearly had, and the best once more with no symmetry and a bond stretched. A form with less symmetry is taken only if it's lower by about 0.03 eV. In r²SCAN, a dopant whose valence differs from the replaced atom's began with a moment, and unless one is given lost it, or was lower without it. A hybrid's own relaxation, which wasn't run, might trap a carrier that this leaves free.", "site": "As site, beside 4 Al", "point_group": "-43m", "keeps_the_site's_symmetry": true, "dopant's_move_ang": 0.0, "bonds_ang": ["Al 2.442", "Al 2.442", "Al 2.442", "Al 2.442"], "the_replaced_atom's_bonds_ang": ["Al 2.459", "Al 2.459", "Al 2.459", "Al 2.459"], "atoms_near_the_dopant_ang": ["Ge 0.000 0.000 0.000", "Al -1.410 1.410 1.410", "Al -1.410 -1.410 -1.410", "Al 1.410 1.410 -1.410", "Al 1.410 -1.410 1.410", "As -0.002 2.843 2.843", "As 0.002 2.843 -2.843", "As 0.002 -2.843 2.843", "As -0.002 -2.843 -2.843", "As 2.843 -0.002 2.843", "As 2.843 0.002 -2.843", "As 2.843 2.843 -0.002", "As 2.843 -2.843 0.002", "As -2.844 0.002 2.843", "As -2.844 -0.002 -2.843", "As -2.844 2.843 0.002", "As -2.844 -2.843 -0.002"]}, "lattice_strain": {"method": "r²SCAN in VASP 6.6.1 (our patched build): the doped cell's stress, less the undoped cell's and corrected for the plane waves' cutoff and the forces left on its atoms, over the host's stiffness. This is the strain that would free the cell, to first order, averaged over the dopant's orientations. It includes the free carriers' own effect. The bands below are at the undoped lattice, and the gap's further change is the undoped host's under this strain, in r²SCAN.", "known_error": "Against measured lattices, for 17 dopants in Si, Ge, diamond, GaAs, GaSb and two oxides, the median error in the strain over the dopants' density was 0.25 Å³, or 9%, with every sign right, which passed our check. In those oxides, Nb's in SrTiO₃ was 1% too large, and Sn's in In₂O₃ 37% too small. It has no layered host.", "mean_linear_strain_percent": 0.068, "linear_strain_over_the_dopants'_density_ang3": 1.0, "gap's_further_change_eV": 0.003}, "bands": {"method": "Each method is a self-consistent run in VASP 6.6.1 (our patched build) on the structure above, with a Gaussian smearing of 0.08 eV and no spin–orbit coupling. Our own script unfolds its orbitals by projecting them on the host's Bloch states. A doped cell's band edge is where most of the weight of the host's edge state has gone, so the dopant's own states may lie in the gap beyond it. Where the dopant splits degenerate states, an edge or valley is the mean of those that fold onto one k-point of the cell. Changes are from the same cell with no dopant, and an edge's own shift is against the mean potential at the cores of the host's atoms beyond the dopant's neighbours. A share on an atom is that of the weight within all the atoms' spheres. Carriers count as free where over half of their orbital (or 35%, if that gives a whole number of them) lies on the host's few states nearest the edge, or nearly all on its nearest dozen, and the edge itself holds some. Two filled orbitals that share one such state evenly count as one. The plane waves reach 430 eV, with the PAW files Al_GW, As_GW and Ge_d_GW. The undoped host's Fermi surface for that many carriers comes from fine k-meshes of its primitive cell, in the same method, at 0 K, and gives the rigid bands' values. The unfolded band's shift and slope at 4 pairs of k-points then give the values with the dopant, and those with the same carriers in a uniform background in its place. Those points lie away from the array's Bragg planes, on HSE06's surface for the nearest of 0.5, 1, 2 or 3 carriers in the cell. An ordered array also slows an orbital just by mixing in the host's states that it folds nearby, as a random alloy wouldn't. So the slope is divided by that which the same mixture of up to 14 of the nearest would have in the rigid bands. The Fermi level and the edges keep the array's repulsion between those states, except among nearly level ones, whose mean is taken. The optical mass is ne²/ε₀ωp², with ωp unscreened, so a measured plasma edge lies lower by about √ε∞. It has no enhancement by phonons. None of these functionals has the carriers' dynamical screening, which narrows a real doped crystal's gap, and only the hybrid has part of their exchange. The array folds host states near the valence edge onto each other, and the dopant's self-consistent potential mixes them. The scattering potential is the root-mean-square matrix element between those that first become nearly level, about 0.17 eV from the edge and 0.55 Å⁻¹ apart, times the cell's volume. Where a second band is nearly level at the same wavevector, the mean includes the element with it too, which may be zero by symmetry. In the Born approximation the rate of scattering between them goes as its square. It isn't a mobility, and says nothing of scattering between other states. It's left out where the dopant mixes them strongly with further levels. Levels are from the doped cell's valence edge, and their ranges are over the k-points that were run. The dopant's own are the states with over a quarter of their weight on it, within the energies that were looked at.", "known_error": "The masses missed our check against measured plasma energies: for 10 pairs of host and dopant, HSE06's median error was 32%, and the meta-GGAs' 19 to 34%. In HSE06, Mo in In₂O₃ got no mass, and counts as a miss. P in Ge was within 1%, Sn in In₂O₃ about 10% too light, C in GaAs 45% too heavy, and Nb in SrTiO₃ 65% too light. Two labs' masses for Al in ZnO themselves differ by a factor of 1.8. The rise of the absorption edge, or of the Fermi level over the valence edge, missed our check: for 10 donors in oxides and GaN, HSE06's was always above the measured one, by a median of 0.24 eV, or 82%, and the meta-GGAs' by 0.23 to 0.29 eV. It had the right order in 39 of the 41 pairs of one lab's samples that differ by over 0.05 eV. The gap's narrowing by carriers missed our check: for Si in β-Ga₂O₃ and Zn in GaAs, HSE06 gave only about 12% of that inferred from measurements, and the meta-GGAs about 5%. In our tests on F in ZnO and Al in Si, a cutoff of 620 eV with finer grids moved the meta-GGAs' change of gap, Fermi level and mass by at most 1%. For Al in 54 atoms of Si, a finer k-mesh moved HSE06's by 3%, 1% and under 1%. The array's shape matters. For 147 dopants in two shapes of cell, scaled to one concentration, r²SCAN's change of gap differed by a median of 0.012 eV (28% of it), and for one in ten by over 0.04 eV, or more than its own size. Between two shapes of cell, for 120 donors and acceptors in r²SCAN, the dopant's effect on the Fermi level differed by a median of 0.006 eV (2% of its depth), and for one in ten by over 0.04 eV (9%). Its effect on the mass differed by under 4% of the mass for nine in ten.", "HSE06, a screened hybrid": {"k_mesh": "2×2×2, shifted off Γ", "spin": "It was started with a moment, and the array's moments are all parallel. An edge's level is the two spins' mean.", "outcome": "Each dopant gives 1 free hole to the host's valence band, or 6.8×10²⁰ cm⁻³.", "moment_bohr_magnetons": {"in_the_dopant's_sphere": 0.14, "in_its_neighbours'": 0.05}, "undoped_gap_eV": 2.086, "gap_change_eV": -0.164, "conduction_edge": {"shift_eV": 0.036, "weight_kept_percent": 99, "on_the_dopant_percent": 1.1, "minority_spin_over_majority_eV": 0.003}, "valence_edge": {"shift_eV": 0.199, "weight_kept_percent": 75, "on_the_dopant_percent": 14.0, "split_in_the_minority_spin_between": [{"shift_eV": -0.358, "weight_percent": 24}, {"shift_eV": 0.278, "weight_percent": 75}], "minority_spin_over_majority_eV": 0.157}, "free_holes": {"with_the_dopant": {"fermi_level_below_the_valence_edge_eV": 0.102, "fermi_level_below_the_conduction_edge_eV": 2.024, "optical_mass_in_electron_masses": 0.529, "unscreened_plasma_energy_eV": 1.33}, "undoped_in_a_uniform_background": {"gap_change_eV": 0.004, "fermi_level_below_the_valence_edge_eV": 0.153, "optical_mass_in_electron_masses": 0.52, "unscreened_plasma_energy_eV": 1.35}, "undoped_with_rigid_bands": {"fermi_level_below_the_valence_edge_eV": 0.15, "optical_mass_in_electron_masses": 0.523, "unscreened_plasma_energy_eV": 1.34, "states_at_the_fermi_level_per_eV_cm3": 6.7e+21}}, "band_at_the_fermi_surface": {"slope_over_the_undoped_band's": 1.02, "at_each_pair_of_k_points": [1.03, 1.03, 1.01, 1.0], "with_only_the_seven_nearest_put_down_to_the_array": 0.91, "with_the_array's_own_slowing": 0.81, "weight_kept_percent": 68, "on_the_dopant_percent": 16.0, "mostly_in_its_shell": "p", "on_the_replaced_atom_when_undoped_percent": 2.6}, "scattering_potential_for_holes_eV_ang3": 120.0, "dopant's_own_levels": [{"shell": "p", "lies": "in the valence band", "spin": "majority", "mean_eV": -0.75, "range_eV": [-0.75, -0.75], "filled_percent": 100, "on_the_dopant_percent": 27}, {"shell": "p", "lies": "in the valence band", "spin": "minority", "mean_eV": -0.52, "range_eV": [-0.52, -0.52], "filled_percent": 100, "on_the_dopant_percent": 31}], "energies_looked_at_eV": [-1.2, 4.4], "notes": ["The mass with the dopant is rough, and may change much with the cell, since the band keeps only 59% of its weight at the sampled k-points."]}, "r²SCAN, a meta-GGA": {"k_mesh": "6×6×6, shifted off Γ", "spin": "It was started with a moment, and lost it.", "outcome": "Each dopant gives 1 free hole to the host's valence band, or 6.8×10²⁰ cm⁻³.", "undoped_gap_eV": 1.807, "gap_change_eV": -0.144, "conduction_edge": {"shift_eV": 0.042, "weight_kept_percent": 99, "on_the_dopant_percent": 1.0}, "valence_edge": {"shift_eV": 0.186, "weight_kept_percent": 81, "on_the_dopant_percent": 15.0, "split_between": [{"shift_eV": -0.379, "weight_percent": 19}, {"shift_eV": 0.186, "weight_percent": 81}]}, "free_holes": {"with_the_dopant": {"fermi_level_below_the_valence_edge_eV": 0.114, "fermi_level_below_the_conduction_edge_eV": 1.777, "optical_mass_in_electron_masses": 0.541, "unscreened_plasma_energy_eV": 1.32}, "undoped_in_a_uniform_background": {"gap_change_eV": 0.025, "fermi_level_below_the_valence_edge_eV": 0.143, "optical_mass_in_electron_masses": 0.545, "unscreened_plasma_energy_eV": 1.31}, "undoped_with_rigid_bands": {"fermi_level_below_the_valence_edge_eV": 0.144, "optical_mass_in_electron_masses": 0.543, "unscreened_plasma_energy_eV": 1.32, "states_at_the_fermi_level_per_eV_cm3": 7e+21}, "rigid_bands'_change_with_spin_orbit_coupling": {"fermi_level's_depth_eV": 0.077, "optical_mass_percent": 26}}, "band_at_the_fermi_surface": {"slope_over_the_undoped_band's": 1.0, "at_each_pair_of_k_points": [1.01, 1.02, 1.0, 0.99], "with_only_the_seven_nearest_put_down_to_the_array": 0.89, "with_the_array's_own_slowing": 0.78, "weight_kept_percent": 65, "on_the_dopant_percent": 18.0, "mostly_in_its_shell": "p", "on_the_replaced_atom_when_undoped_percent": 2.6}, "scattering_potential_for_holes_eV_ang3": 110.0, "notes": ["It may also have a state with a moment, as another method does. Their energies weren't compared.", "The mass with the dopant is rough, and may change much with the cell, since the band keeps only 65% of its weight at the sampled k-points."]}, "TASK, a meta-GGA made for band gaps": {"k_mesh": "6×6×6, shifted off Γ", "spin": "It was started with a moment, and lost it.", "outcome": "Each dopant gives 1 free hole to the host's valence band, or 6.8×10²⁰ cm⁻³.", "undoped_gap_eV": 2.452, "gap_change_eV": -0.173, "conduction_edge": {"shift_eV": 0.041, "weight_kept_percent": 100, "on_the_dopant_percent": 1.2}, "valence_edge": {"shift_eV": 0.214, "weight_kept_percent": 78, "on_the_dopant_percent": 17.0, "split_between": [{"shift_eV": -0.373, "weight_percent": 21}, {"shift_eV": 0.215, "weight_percent": 78}]}, "free_holes": {"with_the_dopant": {"fermi_level_below_the_valence_edge_eV": 0.109, "fermi_level_below_the_conduction_edge_eV": 2.387, "optical_mass_in_electron_masses": 0.549, "unscreened_plasma_energy_eV": 1.31}, "undoped_in_a_uniform_background": {"gap_change_eV": 0.028, "fermi_level_below_the_valence_edge_eV": 0.144, "optical_mass_in_electron_masses": 0.548, "unscreened_plasma_energy_eV": 1.31}, "undoped_with_rigid_bands": {"fermi_level_below_the_valence_edge_eV": 0.145, "optical_mass_in_electron_masses": 0.546, "unscreened_plasma_energy_eV": 1.31, "states_at_the_fermi_level_per_eV_cm3": 6.9e+21}}, "band_at_the_fermi_surface": {"slope_over_the_undoped_band's": 0.99, "at_each_pair_of_k_points": [1.0, 1.01, 0.99, 0.98], "with_only_the_seven_nearest_put_down_to_the_array": 0.86, "with_the_array's_own_slowing": 0.75, "weight_kept_percent": 62, "on_the_dopant_percent": 20.0, "mostly_in_its_shell": "p", "on_the_replaced_atom_when_undoped_percent": 2.6}, "scattering_potential_for_holes_eV_ang3": 130.0, "dopant's_own_levels": [{"shell": "p", "lies": "in the valence band", "mean_eV": -0.35, "range_eV": [-0.54, -0.15], "filled_percent": 98, "on_the_dopant_percent": 29}], "energies_looked_at_eV": [-1.2, 4.8], "notes": ["It may also have a state with a moment, as another method does. Their energies weren't compared.", "The mass with the dopant is rough, and may change much with the cell, since the band keeps only 62% of its weight at the sampled k-points."]}, "LAK, a meta-GGA made for gaps and bonding": {"k_mesh": "6×6×6, shifted off Γ", "spin": "It was started with a moment, and the array's moments are all parallel. An edge's level is the two spins' mean.", "outcome": "Each dopant gives 1 free hole to the host's valence band, or 6.8×10²⁰ cm⁻³.", "undoped_gap_eV": 2.167, "gap_change_eV": -0.157, "conduction_edge": {"shift_eV": 0.042, "weight_kept_percent": 99, "on_the_dopant_percent": 1.0, "minority_spin_over_majority_eV": 0.0}, "valence_edge": {"shift_eV": 0.199, "weight_kept_percent": 79, "on_the_dopant_percent": 16.0, "split_in_the_minority_spin_between": [{"shift_eV": -0.368, "weight_percent": 21}, {"shift_eV": 0.206, "weight_percent": 78}], "minority_spin_over_majority_eV": 0.014}, "free_holes": {"with_the_dopant": {"fermi_level_below_the_valence_edge_eV": 0.112, "fermi_level_below_the_conduction_edge_eV": 2.123, "optical_mass_in_electron_masses": 0.562, "unscreened_plasma_energy_eV": 1.29}, "undoped_in_a_uniform_background": {"gap_change_eV": 0.021, "fermi_level_below_the_valence_edge_eV": 0.146, "optical_mass_in_electron_masses": 0.562, "unscreened_plasma_energy_eV": 1.29}, "undoped_with_rigid_bands": {"fermi_level_below_the_valence_edge_eV": 0.146, "optical_mass_in_electron_masses": 0.56, "unscreened_plasma_energy_eV": 1.3, "states_at_the_fermi_level_per_eV_cm3": 6.9e+21}}, "band_at_the_fermi_surface": {"slope_over_the_undoped_band's": 1.0, "at_each_pair_of_k_points": [1.01, 1.01, 0.99, 0.98], "with_only_the_seven_nearest_put_down_to_the_array": 0.87, "with_the_array's_own_slowing": 0.76, "weight_kept_percent": 63, "on_the_dopant_percent": 19.0, "mostly_in_its_shell": "p", "on_the_replaced_atom_when_undoped_percent": 2.6}, "scattering_potential_for_holes_eV_ang3": 120.0, "dopant's_own_levels": [{"shell": "p", "lies": "in the valence band", "spin": "majority", "mean_eV": -0.37, "range_eV": [-0.56, -0.17], "filled_percent": 99, "on_the_dopant_percent": 27}, {"shell": "p", "lies": "in the valence band", "spin": "minority", "mean_eV": -0.35, "range_eV": [-0.54, -0.15], "filled_percent": 98, "on_the_dopant_percent": 28}], "energies_looked_at_eV": [-1.1, 4.3], "notes": ["The mass with the dopant is rough, and may change much with the cell, since the band keeps only 62% of its weight at the sampled k-points."]}}, "run_times": ["PBEsol relaxation of a doped cell in VASP, 6 runs (64 atoms): 180 to 395 s each on 8 vCPUs (AMD EPYC, Intel Xeon).", "r²SCAN relaxation of a doped cell in VASP, 3 runs (64 atoms): 191 to 2,845 s each on 32 vCPUs (AMD EPYC, Intel Xeon).", "r²SCAN bands of the doped cell in VASP, 2 runs (64 atoms): 904 to 965 s each on 32 vCPUs (AMD EPYC).", "r²SCAN stress of the doped cell in VASP (64 atoms): 1,040 s on 32 vCPUs (AMD EPYC).", "r²SCAN stress of the undoped cell in VASP (64 atoms): 342 s on 32 vCPUs (AMD EPYC).", "r²SCAN bands of the undoped cell in VASP (64 atoms): 592 s on 32 vCPUs (AMD EPYC).", "r²SCAN bands of the undoped cell with carriers in a uniform background in VASP (64 atoms): 414 s on 32 vCPUs (AMD EPYC).", "TASK bands of the doped cell in VASP (64 atoms): 1,434 s on 32 vCPUs (AMD EPYC).", "TASK bands of the undoped cell in VASP (64 atoms): 459 s on 32 vCPUs (AMD EPYC).", "TASK bands of the undoped cell with carriers in a uniform background in VASP (64 atoms): 415 s on 32 vCPUs (AMD EPYC).", "LAK bands of the doped cell in VASP (64 atoms): 1,128 s on 32 vCPUs (AMD EPYC).", "LAK bands of the undoped cell in VASP (64 atoms): 553 s on 32 vCPUs (AMD EPYC).", "LAK bands of the undoped cell with carriers in a uniform background in VASP (64 atoms): 497 s on 32 vCPUs (AMD EPYC).", "HSE06 bands of the doped cell in VASP (64 atoms): 3,687 s on 32 vCPUs (AMD EPYC).", "HSE06 bands of the undoped cell in VASP (64 atoms): 1,316 s on 32 vCPUs (AMD EPYC).", "HSE06 bands of the undoped cell with carriers in a uniform background in VASP (64 atoms): 1,137 s on 32 vCPUs (AMD EPYC)."]}